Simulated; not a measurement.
{"material": "amorphous SiO₂/largely crystalline HfO₂ with an oxide layer of 75% Ta and 25% Zr", "family": "dipole layers between amorphous silica and largely crystalline hafnia", "design": {"dopant": "Zr", "codopant": "Ta", "share": 75}, "added_cations_1e14_per_cm2": {"Ta": 5.44, "Zr": 1.81}, "method": "Learned potentials made this structure. NEP89 quenched the two films, and PET-MAD relaxed them, and then, with every mass set to 25 u, melted the middle of the stack at 5000 K, held it at 3200 K for 4.5 ps, cooled it to 1400 K in 9 ps and then to 100 K, and relaxed it. r²SCAN at 500 eV (PAW, Γ point, dipole correction) then relaxed it for up to 12 steps, towards 0.12 eV/Å. Atoms tagged 0 stayed where the potentials put them, and those tagged 2 moved as one body. The undoped stacks' and crystalline oxides' values were calculated beforehand in the DFT code, with the same PAW files. A threshold shift is the vacuum step of a blank, which is the same stack with a layer of HfO₂, less this stack's.", "check_against_measurements": "This method missed its check: for six elements, differences between mean shifts were 0.32 V off, where 0.25 was allowed and predicting no change gives 0.44. That supports a large change's direction, and not its size. The other quantities are unchecked. No measured shift was compared for Zr.", "limits": "There is no silicon channel, gate metal or fixed charge, and the layer was put at the interface by hand. The potentials have no explicit long-range electrostatics. PET-MAD's energies favour large dipoles more than r²SCAN's do, so it probably exaggerates differences between layers. The slab's free faces can set its gap. The melt's height is fixed by an assumed volume for each oxide, which the added thickness mostly repeats.", "note": "This is one small glass. Its step scatters from glass to glass by 0.6 to 1.2 V, depending on the layer, so only the mean of many is a prediction. A state's shares are as the DFT code divides it among the atoms, and another division would give other shares.", "zero_of_the_shifts": "The blank only adds HfO₂ to HfO₂, which should shift nothing, yet its vacuum step lies 0.26 ± 0.05 V from that of the stack with no layer, for an unknown cause. So the zero of these shifts is unsure by about that much, and those from the blank were mostly more negative than the measured ones. This layer's mean shift is negative from the blank and positive from the stack with no layer, so the calculation doesn't show which way it moves a threshold.", "threshold_shift_of_all_cells_V": {"mean": -0.092, "standard_error": 0.071, "cells": 126, "mean_from_the_stack_with_no_layer": 0.18}, "r2SCAN": {"vacuum_step_hafnia_less_silica_eV": -0.953, "slab_gap_eV": 4.021, "highest_filled_state_shares": {"O": 0.95, "Si": 0.0, "Hf": 0.05, "Ta": 0.0, "Zr": 0.0}, "lowest_empty_state_shares": {"O": 0.34, "Si": 0.0, "Hf": 0.06, "Ta": 0.58, "Zr": 0.02}, "threshold_shift_V": -0.101, "largest_force_left_eV_per_angstrom": 0.301, "dopants": {"Ta": {"effective_coordination_number": 5.17, "oxygen_bond_angstrom": 1.965, "share_of_its_oxygens_on_Si": 0.12, "share_of_its_oxygens_on_Hf": 0.58}, "Zr": {"effective_coordination_number": 5.42, "oxygen_bond_angstrom": 2.084, "share_of_its_oxygens_on_Si": 0.17, "share_of_its_oxygens_on_Hf": 0.75}}, "Si_O_Si_bridges": 45, "oxygens_on_one_Si": 6, "O_O_bonds": 0}, "structure_from_the_learned_potentials": {"cell_angstrom": [10.5, 10.5, 30.0], "elements": "O Si O O O Si Si Si Si O O Si O O Si O O Si O O O Si O O O O O Si Si Si O O O O O Si O Si O Si O O O Si Si O O O Si Si O O Si O Si O O O O O O Si O O Si O O O O O O Si Hf O O Hf O Hf O Hf O O Hf O Hf O O O O O Hf Hf Hf O O Hf O O O Hf O Hf O Hf O O O O Hf Hf Hf Hf O Hf O O O Hf O O O O O Hf O Hf O O O O Hf O O O O Hf O O O O O Hf O O O O Ta O O O O O Ta Ta O O O O O Zr O O Ta O O O Zr Ta O O Ta", "tags": "000101101000011110101101111000110100010111000001100111101000011001010111222211211122221111112221221122221111221112222112212122111112211121222211111111111111111111111111111", "positions_angstrom": [[9.705, 2.914, 5.503], [5.353, 4.503, 6.914], [2.316, 9.972, 6.028], [6.213, 3.428, 10.735], [0.91, 6.389, 7.844], [8.68, 5.4, 13.55], [5.436, 8.802, 10.859], [0.956, 6.766, 6.244], [2.293, 6.878, 13.629], [6.154, 0.969, 8.109], [7.594, 1.298, 5.941], [10.492, 2.656, 8.653], [0.578, 3.699, 7.558], [8.481, 7.802, 10.621], [4.802, 2.688, 11.124], [1.657, 7.398, 10.183], [1.967, 9.93, 10.547], [9.18, 1.547, 6.28], [5.225, 10.348, 10.514], [6.654, 5.392, 6.534], [1.213, 3.45, 11.891], [2.396, 8.462, 11.146], [1.204, 1.643, 9.031], [9.408, 4.976, 17.247], [8.387, 6.922, 13.055], [5.045, 1.841, 12.466], [9.306, 4.444, 12.391], [7.882, 5.614, 7.54], [3.874, 9.891, 6.564], [2.011, 6.292, 9.029], [7.337, 4.744, 14.233], [6.522, 6.027, 10.368], [5.508, 2.968, 6.397], [2.238, 5.726, 12.486], [10.183, 0.298, 5.93], [0.75, 9.684, 6.493], [4.953, 0.424, 5.862], [7.312, 7.272, 9.657], [9.308, 1.839, 7.878], [2.327, 4.516, 11.438], [9.933, 0.088, 10.278], [3.779, 3.868, 11.498], [0.666, 5.363, 5.421], [6.073, 1.426, 6.544], [3.725, 6.947, 6.727], [9.153, 5.271, 6.695], [5.13, 4.514, 8.535], [2.074, 4.917, 9.863], [10.136, 3.23, 11.656], [10.303, 4.247, 6.236], [4.221, 5.457, 6.269], [9.888, 3.271, 10.039], [0.874, 0.078, 9.498], [7.557, 0.727, 11.627], [6.336, 4.577, 9.646], [3.804, 10.355, 8.128], [9.822, 1.759, 12.28], [2.442, 7.147, 5.791], [4.506, 8.368, 6.489], [0.769, 9.697, 8.126], [0.193, 8.203, 6.027], [8.189, 8.228, 12.151], [6.126, 8.334, 9.491], [7.91, 7.113, 8.19], [4.909, 0.551, 9.078], [2.093, 8.249, 12.73], [7.689, 4.542, 8.761], [4.31, 1.923, 9.766], [3.37, 6.848, 8.323], [4.011, 8.157, 11.123], [9.48, 5.465, 14.973], [9.125, 0.416, 11.66], [0.878, 6.568, 24.14], [0.87, 2.566, 22.572], [0.878, 5.091, 22.756], [4.376, 1.314, 24.153], [9.682, 6.368, 20.807], [2.697, 10.131, 19.033], [2.628, 5.418, 24.572], [0.631, 2.087, 20.546], [6.385, 5.585, 16.868], [7.892, 8.948, 18.947], [6.126, 3.977, 23.046], [6.128, 0.166, 24.579], [0.874, 1.311, 24.152], [7.874, 10.345, 22.758], [6.035, 1.2, 20.512], [2.656, 3.762, 20.707], [2.7, 8.981, 20.897], [0.822, 5.898, 18.878], [7.954, 7.603, 20.5], [4.267, 2.409, 20.359], [7.876, 6.567, 24.143], [4.373, 7.815, 22.565], [0.876, 10.346, 22.751], [9.5, 4.931, 19.354], [2.625, 2.608, 24.527], [7.871, 2.568, 22.567], [7.739, 1.153, 18.541], [9.806, 9.475, 18.413], [6.129, 7.857, 24.52], [7.875, 1.316, 24.151], [4.377, 10.342, 22.764], [2.626, 3.976, 23.051], [9.59, 3.643, 21.001], [9.495, 1.064, 20.581], [0.808, 0.693, 18.395], [1.172, 8.735, 18.907], [6.126, 9.229, 23.048], [9.625, 9.232, 23.037], [6.222, 0.457, 13.118], [2.76, 5.109, 19.037], [7.897, 6.212, 19.046], [4.377, 6.562, 24.148], [2.62, 7.86, 24.518], [9.618, 2.612, 24.529], [7.872, 7.817, 22.558], [0.907, 7.484, 20.488], [2.721, 6.462, 20.582], [9.627, 5.422, 24.57], [4.375, 5.091, 22.757], [7.775, 3.743, 19.064], [9.626, 7.863, 24.508], [4.421, 7.656, 20.45], [4.373, 2.564, 22.567], [2.625, 9.228, 23.043], [6.543, 8.733, 12.129], [0.084, 3.123, 18.88], [9.733, 8.853, 20.729], [4.498, 9.13, 19.022], [6.181, 5.081, 19.253], [9.627, 0.168, 24.568], [6.126, 5.416, 24.571], [2.129, 3.601, 17.721], [3.688, 6.598, 14.495], [7.844, 2.263, 20.399], [2.622, 0.166, 24.571], [6.204, 8.969, 20.912], [7.876, 5.095, 22.755], [0.878, 7.817, 22.554], [6.123, 2.608, 24.522], [9.624, 3.979, 23.052], [5.981, 3.74, 20.884], [6.079, 6.459, 20.727], [9.971, 7.87, 17.218], [2.181, 1.886, 16.115], [7.82, 4.649, 16.12], [9.646, 2.296, 16.26], [6.328, 10.29, 16.999], [9.232, 10.338, 16.713], [7.194, 2.962, 16.47], [1.144, 6.876, 14.735], [4.293, 6.219, 16.26], [4.676, 9.858, 16.029], [3.057, 9.87, 16.921], [2.563, 6.207, 16.997], [4.295, 4.238, 16.07], [2.484, 1.15, 20.474], [4.52, 3.722, 18.714], [6.285, 10.196, 19.153], [4.726, 1.402, 15.879], [4.07, 1.305, 18.533], [7.884, 1.094, 16.503], [4.481, 6.267, 18.688], [9.124, 9.487, 12.545], [5.02, 7.961, 16.357], [0.381, 6.365, 16.518], [0.7, 2.227, 17.25], [4.886, 9.809, 14.164], [7.347, 0.842, 14.689], [3.82, 2.621, 16.93]]}, "structure_after_r2SCAN": {"cell_angstrom": [10.5, 10.5, 30.0], "elements": "O Si O O O Si Si Si Si O O Si O O Si O O Si O O O Si O O O O O Si Si Si O O O O O Si O Si O Si O O O Si Si O O O Si Si O O Si O Si O O O O O O Si O O Si O O O O O O Si Hf O O Hf O Hf O Hf O O Hf O Hf O O O O O Hf Hf Hf O O Hf O O O Hf O Hf O Hf O O O O Hf Hf Hf Hf O Hf O O O Hf O O O O O Hf O Hf O O O O Hf O O O O Hf O O O O O Hf O O O O Ta O O O O O Ta Ta O O O O O Zr O O Ta O O O Zr Ta O O Ta", "tags": "000101101000011110101101111000110100010111000001100111101000011001010111222211211122221111112221221122221111221112222112212122111112211121222211111111111111111111111111111", "positions_angstrom": [[9.705, 2.914, 5.503], [5.353, 4.503, 6.914], [2.316, 9.972, 6.028], [6.164, 3.501, 10.754], [0.91, 6.389, 7.844], [8.602, 5.412, 13.382], [5.37, 8.751, 10.793], [0.956, 6.766, 6.244], [2.11, 6.959, 13.491], [6.154, 0.969, 8.109], [7.594, 1.298, 5.941], [10.492, 2.656, 8.653], [0.578, 3.699, 7.558], [8.467, 7.891, 10.571], [4.743, 2.758, 11.083], [1.603, 7.426, 10.125], [2.023, 9.968, 10.472], [9.18, 1.547, 6.28], [5.132, 10.319, 10.533], [6.654, 5.392, 6.534], [1.146, 3.423, 11.867], [2.371, 8.488, 11.056], [1.204, 1.643, 9.031], [9.088, 5.272, 16.994], [8.316, 6.959, 12.977], [4.968, 1.886, 12.4], [9.22, 4.494, 12.203], [7.882, 5.614, 7.54], [3.874, 9.891, 6.564], [2.011, 6.292, 9.029], [7.24, 4.745, 14.012], [6.516, 6.081, 10.338], [5.508, 2.968, 6.397], [2.034, 5.771, 12.387], [10.183, 0.298, 5.93], [0.75, 9.684, 6.493], [4.953, 0.424, 5.862], [7.301, 7.327, 9.629], [9.308, 1.839, 7.878], [2.23, 4.521, 11.413], [9.963, 0.086, 10.288], [3.705, 3.921, 11.47], [0.666, 5.363, 5.421], [6.073, 1.426, 6.544], [3.725, 6.947, 6.727], [9.153, 5.271, 6.695], [5.13, 4.514, 8.535], [2.014, 4.907, 9.832], [10.067, 3.236, 11.608], [10.303, 4.247, 6.236], [4.221, 5.457, 6.269], [9.852, 3.271, 9.997], [0.88, 0.088, 9.482], [7.492, 0.696, 11.393], [6.335, 4.616, 9.642], [3.804, 10.355, 8.128], [9.683, 1.796, 12.25], [2.442, 7.147, 5.791], [4.506, 8.368, 6.489], [0.769, 9.697, 8.126], [0.193, 8.203, 6.027], [8.14, 8.276, 12.103], [6.098, 8.368, 9.418], [7.91, 7.113, 8.19], [4.909, 0.551, 9.078], [2.013, 8.34, 12.616], [7.689, 4.542, 8.761], [4.319, 1.942, 9.733], [3.37, 6.848, 8.323], [3.963, 8.074, 11.026], [9.436, 5.397, 14.757], [9.055, 0.438, 11.594], [0.607, 6.658, 23.735], [0.599, 2.656, 22.166], [0.607, 5.182, 22.351], [4.105, 1.404, 23.747], [9.402, 6.5, 20.454], [2.438, 10.212, 18.669], [2.357, 5.508, 24.167], [0.422, 2.195, 20.095], [6.162, 5.493, 16.56], [7.633, 9.092, 18.549], [5.854, 4.068, 22.641], [5.857, 0.256, 24.173], [0.603, 1.401, 23.746], [7.603, 10.435, 22.352], [5.764, 1.294, 20.128], [2.311, 3.812, 20.33], [2.42, 9.042, 20.497], [0.529, 5.985, 18.53], [7.664, 7.729, 20.097], [3.991, 2.465, 19.988], [7.605, 6.657, 23.737], [4.102, 7.905, 22.159], [0.605, 10.436, 22.345], [9.201, 5.057, 19.023], [2.354, 2.698, 24.121], [7.6, 2.658, 22.161], [7.462, 1.224, 18.202], [9.583, 9.661, 18.131], [5.858, 7.948, 24.114], [7.604, 1.406, 23.745], [4.106, 10.433, 22.358], [2.355, 4.066, 22.645], [9.318, 3.732, 20.599], [9.261, 1.172, 20.198], [0.646, 0.846, 18.209], [0.912, 8.812, 18.515], [5.855, 9.319, 22.642], [9.354, 9.322, 22.631], [6.093, 0.409, 12.853], [2.464, 5.14, 18.637], [7.592, 6.306, 18.729], [4.106, 6.652, 23.742], [2.349, 7.95, 24.112], [9.347, 2.702, 24.123], [7.601, 7.907, 22.152], [0.651, 7.559, 20.099], [2.464, 6.518, 20.16], [9.356, 5.513, 24.165], [4.104, 5.181, 22.352], [7.502, 3.823, 18.605], [9.355, 7.953, 24.102], [4.146, 7.723, 20.058], [4.102, 2.654, 22.162], [2.354, 9.319, 22.637], [6.48, 8.702, 12.049], [-0.376, 3.168, 18.424], [9.485, 8.969, 20.284], [4.235, 9.189, 18.63], [5.904, 5.138, 18.87], [9.356, 0.258, 24.163], [5.855, 5.506, 24.165], [1.771, 3.496, 17.498], [3.502, 6.675, 14.302], [7.6, 2.36, 20.004], [2.35, 0.256, 24.166], [5.934, 9.061, 20.51], [7.604, 5.185, 22.35], [0.607, 7.907, 22.148], [5.852, 2.699, 24.116], [9.353, 4.07, 22.646], [5.755, 3.82, 20.49], [5.774, 6.545, 20.342], [9.643, 8.144, 16.83], [1.686, 2.014, 15.702], [7.679, 4.526, 15.877], [9.074, 2.832, 15.906], [6.055, 10.428, 16.618], [9.355, 10.997, 16.532], [6.636, 2.917, 16.118], [0.909, 7.052, 14.526], [4.116, 6.26, 16.057], [4.386, 9.893, 15.688], [2.74, 9.882, 16.536], [2.303, 6.218, 16.708], [3.92, 4.269, 15.778], [2.293, 1.213, 20.16], [4.2, 3.786, 18.378], [5.993, 10.292, 18.777], [4.255, 1.396, 15.482], [3.814, 1.356, 18.145], [7.564, 1.282, 16.198], [4.227, 6.319, 18.271], [9.032, 9.548, 12.533], [4.821, 8.016, 16.125], [0.111, 6.565, 16.275], [0.198, 2.209, 16.845], [4.704, 9.781, 13.843], [7.252, 0.786, 14.392], [3.412, 2.649, 16.561]]}, "run_times": ["melt and quench of 2 cells with the learned potential PET-MAD, 64 runs (171 atoms): 2,105 to 7,622 s each on 4 vCPUs (AMD EPYC, Intel Xeon).", "r²SCAN relaxation, 127 runs (171 atoms): 131 to 678 s each on 16 vCPUs (AMD EPYC, Intel Xeon).", "HSE06 single point, 4 runs (171 atoms): 549 to 724 s each on 16 vCPUs (AMD EPYC)."]}